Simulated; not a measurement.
{"formula": "MgSn2O5", "space_group": "Cmcm", "property": "point defect", "of": {"defect": "Ce on Mg's site"}, "method": {"name": "HSE06 supercell at one k-point, with the atoms held where r²SCAN left them after a search in PBEsol, and corrected for its size", "program": "VASP 6.6.1, with our DFT code for the band gap and the permittivities, and pydefect 0.10.1 for the correction", "known_error": "Levels of a 4f shell weren't checked against measurement, but in r²SCAN Eu's lay 1.1 and 2.9 eV nearer the valence band, in two crystals, than an empirical model of spectra puts them."}, "notes": ["Charges from +2 to −2 were calculated, in a supercell of 80 atoms whose images lie 10.2 Å apart. There, at one mean-value k-point, away from Γ, VASP relaxed 19 defect structures with PBEsol, and then, with r²SCAN, the best at each charge that the defect held. A relaxation stops, often at its first step in the second functional, once it is predicted to gain under 4 meV more in the first or 8 meV in the second, and that gain is counted. One that runs out of steps may have up to 50 meV left. The size correction (after Kumagai and Oba) uses a static permittivity of 8.1 to 10.8 by axis.", "The remaining notes are on the crystal's structure and ground state.", "The gap in r²SCAN is typically 20 to 30% too narrow, by our tests."], "caution": "Some of these results are doubtful; see the notes after them.", "structure": {"cell": {"a": 3.941, "b": 10.319, "c": 10.214}, "sites": [["Mg", "4c", 0, 0.1877, 0.25], ["Sn", "8f", 0, 0.1356, 0.5666], ["O", "4c", 0, 0.7745, 0.25], ["O", "8f", 0, 0.0516, 0.1151], ["O", "8f", 0, 0.3059, 0.0642]], "relaxed_in": "r²SCAN", "starting_structure": "a calculated one from the Materials Project"}, "values": {"stable_charges": null, "transition_levels": null}, "ground_state": {"method": "r²SCAN", "program": "our DFT code", "energy_above_hull_meV_per_atom": 57, "magnetic_order": "none"}, "notes_on_the_results": {"notes": ["VASP then ran HSE06 on three of the defect's structures and on the perfect cell, with the atoms held. Those are the states that were stable in r²SCAN or might become so, with any other spin that lay lowest in PBEsol but that neither of the two could hold, and the hybrid hasn't tested any other charge. The valence-band top is the perfect cell's highest level, moved by r²SCAN's step from its k-point to the true top, and the gap of 3.6 eV is HSE06's by our DFT code. These values leave out spin–orbit coupling, which hardly changes the ground state's gap.", "Its levels in HSE06 aren't settled, since not every run finished soundly.", "Counting from the valence-band top, the study from r²SCAN's energies, in the same gap, has (+2/+1) at 2.78 eV; (+1/0) not settled.", "These further numbers aren't settled. By HSE06's own states, at +2 and +1, (+2/+1) lies 1.11 eV below the conduction-band bottom."]}, "run_times": {"this_property": ["Our DFT code, r²SCAN single point (16 atoms, 48 k-points): 13 s on 4 vCPUs (Intel Xeon Platinum 8488C).", "Our DFT code, HSE06 single point with band energies (16 atoms, 81 k-points, bands at 3 k-points): 86 s on 16 vCPUs (AMD EPYC).", "Our DFT code, r²SCAN single point with band energies (16 atoms, 96 k-points, bands at 4 k-points): 8 s on 4 vCPUs (Intel Xeon 6975P-C).", "Our DFT code, r²SCAN DFPT Γ-point phonons, permittivity and Born charges with their ground state (16 atoms, 80 k-points, further k-points of its own for the field's response): 88 s on 4 vCPUs (Intel Xeon 6975P-C).", "pydefect, finite-size charge corrections, 17 runs: 2 to 3 s each on 4 vCPUs (AMD EPYC), summing to 43 s.", "Its runs, timed or not, include those on the perfect crystal, and the semilocal search for the defect's structures."]}}